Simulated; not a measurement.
{"formula": "Mn5CrO8", "space_group": "C2/m", "property": "orbital make-up of the electronic states", "method": {"name": "r²SCAN+U (U = 1.7 eV on Mn and 1 eV on Cr), with Löwdin's projections of the states", "program": "our DFT code", "known_error": "In our tests on eleven compounds of Cr to Ni, VASP's U, which acts on other orbitals than our DFT code's, gave the d states 1 to 9 points more of the valence edge, in one made the lowest empty state another band's, and moved the d states' centre up by up to 0.4 eV and the anion's p down by up to 0.6 in the five where those were compared, while another choice of orbitals often changes a share by 10 to 60% of itself."}, "notes": ["Our DFT code projects the states on free atoms' orbitals, made orthogonal by Löwdin's method, and our own script averages over energy, so counts and shares are approximate.", "A shell's centre is the mean energy of the middle 80% of its filled states, over all its element's atoms, and its marks are the means around their 10% and 90% points. Its count includes its share of the bonds, so a formally empty shell has one too.", "What a shell has below the lowest energy that is counted, as in the 2s bands of N, O and F, is left out, so its count can be short.", "Energies are from the valence-band top, and states are counted down to −12 eV. A shell may have gaps between its marks, so its centre is a mean and needn't be a level. Weight in a distant band can pull a mark far out, and the centre too.", "The U lowers the filled states of the shell that it acts on and raises the empty ones, so these figures depend on its size.", "The shares of the highest filled and the lowest empty state are means over any states that are degenerate with them. Those within 0.3 eV can differ, since a flatter band nearby can outweigh that state.", "The rest of the states lies in shells that aren't named, such as most elements' outer s, or in no orbital, as between the atoms. Most metals' empty p shells aren't projected on, so their neighbours' counts and shares take in part of that weight.", "The remaining notes are on the crystal's structure and ground state.", "In our tests on oxides, the gap in r²SCAN with a U missed measured ones by 0.5 eV on average, and was about as often too wide as too narrow.", "r²SCAN+U can choose the wrong magnetic order, or give one to a crystal that really has none."], "caution": "The crystal's structure or ground state is in some doubt; see the notes after the results.", "structure": {"cell": {"a": 10.77, "b": 5.831, "c": 5.86, "beta": 122.26}, "sites": [["Mn", "2a", 0, 0, 0], ["Mn", "4f", 0.25, 0.25, 0.5], ["Mn", "4i", 0.3718, 0, 0.1162], ["Cr", "2c", 0, 0, 0.5], ["O", "4i", 0.2238, 0, 0.6999], ["O", "4i", 0.2486, 0, 0.2841], ["O", "8j", 0.0056, 0.2236, 0.2495]], "relaxed_in": "r²SCAN+U (U = 1.7 eV on Mn and 1 eV on Cr)", "starting_structure": "a calculated one from the Materials Project"}, "values": {"filled_shells": {"Mn 3d": {"electrons_per_atom": 5.0, "centre_eV": -3.29, "lower_mark_eV": -5.9, "upper_mark_eV": -0.8}, "Cr 3d": {"electrons_per_atom": 4.1, "centre_eV": -2.39, "lower_mark_eV": -5.6, "upper_mark_eV": -0.6}, "O 2p": {"electrons_per_atom": 5.1, "centre_eV": -3.94, "lower_mark_eV": -6.0, "upper_mark_eV": -1.3}}, "shares_within_0.3_eV_of_the_valence_band_top_percent": {"O 2p": 49, "Mn 3d": 45, "Cr 3d": 3, "the rest": 4}, "shares_within_0.3_eV_of_the_conduction_band_bottom_percent": {"Mn 3d": 56, "O 2p": 32, "Cr 3d": 2, "the rest": 10}, "shares_of_the_highest_filled_state_percent": {"O 2p": 51, "Mn 3d": 42, "Cr 3d": 4, "the rest": 3}, "shares_of_the_lowest_empty_state_percent": {"Mn 3d": 57, "O 2p": 28, "Cr 3d": 2, "the rest": 12}}, "ground_state": {"method": "r²SCAN+U", "program": "our DFT code", "energy_above_hull_meV_per_atom": 12, "magnetic_order": "antiferromagnetic", "kind_of_order_is_decided_in_this_method": false}, "notes_on_the_results": {"notes": ["The remaining notes are on the crystal's structure and ground state.", "The magnetic order is undecided, since the lowest states are too close to rank with confidence.", "The gap depends on the order: in r²SCAN+U and on the same k-points, another state, with a net moment of 1.0 μB per formula unit, has a gap that is 0.16 eV narrower.", "The electrons with a U may settle in several states, and this is the lowest that a search found in this cell."]}, "run_times": {"this_property": ["Our DFT code, r²SCAN+U single point with density of states (28 atoms, 75 k-points, 600-point k-mesh for the density of states, spin-polarised): 5.6 min on 16 vCPUs (AMD EPYC)."]}}